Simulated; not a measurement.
{"formula": "Ba2CaCr2O6", "space_group": "I4/mmm", "property": "electric field gradients and quadrupole couplings", "method": {"name": "r²SCAN+U (U = 1 eV on Cr)", "program": "dft", "known_error": "In our tests on 74 crystals, none a known magnet or with a U, 83 quadrupole couplings lay typically 10% from the measured ones, but small ones can be far off, and in four salts with nearly degenerate d orbitals Fe's Mössbauer splittings were mostly 1.6 to 3 times too large."}, "notes": ["The gradients are for atoms at rest. Vzz is the tensor's principal value of largest size. A coupling is the size of eQVzz/h, for the isotope's tabulated quadrupole moment Q (Stone, IAEA, INDC(NDS)-0833, 2021). A site's number counts its element's sites in the structure's order.", "The gradients are those of the magnetic state, whose order, uneven filling of the orbitals or slight distortion can give a site a gradient or an asymmetry that the structure's symmetry forbids. Where it makes a site's atoms differ, the largest is given. An NQR line leaves out the hyperfine field of that order, which would split it.", "The remaining notes are on the crystal's structure and ground state.", "In our tests on oxides, the gap in r²SCAN with a U missed measured ones by 0.5 eV on average, and was about as often too wide as too narrow.", "r²SCAN+U can choose the wrong magnetic order, or give one to a crystal that really has none."], "caution": "Some of these results are doubtful; see the notes after them.", "structure": {"cell": {"a": 3.926, "c": 20.15}, "sites": [["Ba", "4e", 0, 0, 0.1776], ["Ca", "2a", 0, 0, 0], ["Cr", "4e", 0, 0, 0.4081], ["O", "4e", 0, 0, 0.3141], ["O", "8g", 0, 0.5, 0.0758]], "relaxed_in": "r²SCAN+U (U = 1 eV on Cr)", "starting_structure": "a calculated one from the Open Quantum Materials Database"}, "values": {"sites": {"Ba": {"Vzz_1e21_V_per_m2": 0.93, "asymmetry": 0.0, "isotope": "137Ba", "quadrupole_coupling_size_MHz": 5.34, "highest_NQR_line_MHz": 2.67}, "Ca": {"Vzz_1e21_V_per_m2": -1.06, "asymmetry": 0.0, "isotope": "43Ca", "quadrupole_coupling_size_MHz": 1.04, "highest_NQR_line_MHz": 0.223}, "Cr": {"Vzz_1e21_V_per_m2": 6.77, "asymmetry": 0.0, "isotope": "53Cr", "quadrupole_coupling_size_MHz": 24.6, "highest_NQR_line_MHz": 12.3}, "O1": {"Vzz_1e21_V_per_m2": 6.1, "asymmetry": 0.0, "Vzz_axis": "along c (towards a neighbouring Cr)", "isotope": "17O", "quadrupole_coupling_size_MHz": 3.77, "highest_NQR_line_MHz": 1.13}, "O2": {"Vzz_1e21_V_per_m2": -5.83, "asymmetry": 0.84, "Vzz_axis": "at right angles to c", "isotope": "17O", "quadrupole_coupling_size_MHz": 3.61, "highest_NQR_line_MHz": 0.98}}}, "ground_state": {"method": "r²SCAN+U", "program": "dft", "energy_above_hull_meV_per_atom": 39, "magnetic_order": "antiferromagnetic"}, "notes_on_the_results": {"notes": ["By Löwdin's projections, O1's p orbital along the axis of Vzz holds 1.54 electrons, and the two across it 1.71 each on average; O2's p orbital along the axis of Vzz holds 1.76 electrons, and the two across it 1.64 each on average. These counts move charge from anions to cations, so they compare only between sites with like neighbours, and to about 0.03 electron. In our tests an imbalance of under 0.2 electron followed the gradient poorly.", "Where the asymmetry is near 1, Vzz's sign and axis say little."]}, "run_times": {"this_property": ["r²SCAN+U single point with electric field gradients (11 atoms, 256 k-points, spin-polarised): 44 s on 4 vCPUs (AMD EPYC).", "r²SCAN+U single point (11 atoms, 256 k-points, spin-polarised): 47 s on 4 vCPUs (AMD EPYC).", "Together these used 6.1 vCPU-minutes."]}}